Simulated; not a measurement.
{"formula": "MnRh2Se4", "space_group": "Fd-3m", "property": "magnetic ordering temperature, exchange couplings and magnons", "method": {"name": "r²SCAN linear response, with a classical Monte Carlo", "program": "The DFT code and UppASD 6.0.2", "known_error": "On insulators it came within a fifth of the measured ordering temperature for 10 of 16 in our first test, but within a quarter for only 3 of 11 in a second, where it gave 0.5 to 5 times the measured one."}, "notes": ["The spins are turned slightly, with all the electrons free to relax, and the energy is mapped on E = −Σ J e·e over pairs of unit vectors, so a positive J favours parallel spins.", "The response is on a k-mesh of 125 points, with 152 empty bands and a smearing of 0.05 eV.", "The Curie–Weiss temperature is much rougher than an ordering temperature, and can have the wrong sign where couplings compete.", "A coupling's neighbours are the number of such pairs that an atom of its first site has, on average.", "With the same couplings, quantum spins S would have mean-field and Curie–Weiss temperatures (S + 1)/S times as large as these classical ones.", "For Cr, Mn, Fe and Ni, r²SCAN's couplings are about 1.1 to 1.7 times too strong (judging by Alaei et al., arXiv:2504.15764). Classical spins order too low, which partly hides that in the temperature.", "The remaining notes are on the crystal's structure and ground state.", "r²SCAN can choose the wrong magnetic order, or give one to a crystal that really has none."], "caution": "Some of these results are doubtful; see the notes after them.", "structure": {"origin_choice": 2, "cell": {"a": 10.517}, "sites": [["Mn", "8a", 0.125, 0.125, 0.125], ["Rh", "16d", 0.5, 0.5, 0.5], ["Se", "32e", 0.2632, 0.2632, 0.2632]], "relaxed_in": "r²SCAN", "starting_structure": "a calculated one from the Alexandria database"}, "values": {"neel_temperature_K": 230, "mean_field_temperature_K": 262, "curie_weiss_temperature_K": -200, "model_keeps_the_order": true, "magnon_bandwidth_meV": 29, "mean_spins_with_what_they_induce_μB": {"Mn": 4.86}, "chief_couplings": [{"pair": "Mn–Mn", "distance_Å": 4.55, "neighbours": 4, "spins": "opposed", "J_meV": -6.38}, {"pair": "Mn–Mn", "distance_Å": 7.44, "neighbours": 12, "spins": "parallel", "J_meV": 0.35}, {"pair": "Mn–Mn", "distance_Å": 8.72, "neighbours": 12, "spins": "opposed", "J_meV": -3.26}, {"pair": "Mn–Mn", "distance_Å": 10.52, "neighbours": 6, "spins": "parallel", "J_meV": 1.3}]}, "ground_state": {"method": "r²SCAN", "program": "dft", "energy_above_hull_meV_per_atom": 0, "magnetic_order": "antiferromagnetic"}, "notes_on_the_results": {"notes": ["In this calculation it is an insulator.", "All of one atom's couplings add up to: Mn +67.8 meV. In such a sum each counts as positive where it favours this order. The model fades them out between 7 and 14 Å, and each sum is of the faded ones, though the chief couplings are given whole. In the model, parallel spins lie 60 meV per spin above this order, with the structure held.", "In the model this order is stable against every small turn, so no spiral, canting or other order lies lower.", "The order's stiffness depends on distant couplings, which fade out of the model between 7 and 14 Å, so the Monte Carlo's figure is rough.", "The magnons are from linear spin-wave theory without anisotropy, and long waves travel at 17 km/s. But the long waves depend too much on distant couplings for that to be given as a value.", "In our tests this response put near neighbours' couplings up to about 4 meV too far in favour of the order that it started from. With couplings as weak as these, that can decide whether the order is stable, and raise its temperature and its magnons' energies and speeds.", "The remaining notes are on the crystal's structure and ground state.", "Without a U, the gap in r²SCAN of a compound with moments on an open d shell can be several times too narrow."]}, "run_times": {"this_property": ["r²SCAN single point (14 atoms, 4×4×4 k-mesh, spin-polarised, light settings): 18 s on 4 vCPUs (AMD EPYC).", "r²SCAN single point with exchange couplings (14 atoms, 5×5×5 k-mesh, spin-polarised): 2.2 min on 16 vCPUs (AMD EPYC).", "UppASD, classical Heisenberg Monte Carlo temperature scan with the model's ground state and spin waves (2 spins and 86 couplings per cell, supercells of some thousands of spins): 23 s on 16 vCPUs (AMD EPYC).", "Together these used 42 vCPU-minutes."]}}